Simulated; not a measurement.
{"subject": "Diffusion of one Au adatom on Si(111), with one Cl on each top Si atom", "series": ["Adatoms on Si(111), with one Cl on each top Si atom, in which the adatom changes"], "substrate": "The cell has Cl₉H₉Si₅₄ and one adatom, in 11.53 × 11.53 Å at 120°, and is 26.1 Å high. The slab was cut from the bulk crystal, with 3 bilayers and an H-capped back. The lowest bilayer and its H are held. Its lattice constants are r²SCAN+rVV10's. The clean slab was relaxed in each semilocal method, also from one random shake, which found nothing lower by over 0.02 eV.", "method": {"r²SCAN+rVV10": "Plane-wave PAW in the DFT code, with a cutoff of 510 eV (the middle of a smooth one), 2 × 2 k-points centred on Γ, Gaussian smearing of 0.01 eV extrapolated to zero, and a dipole correction. Spin is collinear, with a free moment. Each site and saddle is converged to 0.03 eV/Å on DFT's own forces, and each saddle's DFT curvature along its path is negative or nearly zero, unless a doubt says otherwise. Forces had an SCF tolerance of 1e-6 eV an atom, which is looser than the default. Each energy had the default, and the program's search for lower electronic states.", "rev-vdW-DF2": "Converged in the same way in the same cell, with a cutoff of 510 eV. r²SCAN+rVV10's points didn't give its barriers, so it had a search of its own, from those paths.", "PBEsol": "Converged in the same way in the same cell, with a cutoff of 510 eV. Its points began at r²SCAN+rVV10's, and it had no search of its own for other sites or paths.", "HSE06+D3(BJ)": "Single points on r²SCAN+rVV10's structures, at 510 eV, with the search for lower electronic states. D3 has its published weights, under which its coefficients can jump along a path, so the barriers are HSE06's without it. Only each route's highest saddle was repeated.", "search": "The learned potential PET-MAD-S v1.6.0 and then PET-OMat-S v1.0.0, corrected to this case's 75 r²SCAN+rVV10 points, proposed the structures. From 8 unlike places it found 3 sites and traced 5 paths between sites. Exchange with the surface's atoms isn't covered. Every energy here is DFT's, but which sites a saddle joins, and the stability of each point in other directions, rest on that corrected potential. Two uncorrected potentials also relaxed starts on and between the surface's caps. DFT tried 2 proposals of theirs, which gave a site under the lowest until then. Routes that stop at a minimum beneath the surface weren't sought.", "left_out": "The energies have no zero-point or thermal part, and no spin–orbit coupling. The cell is neutral, and the surface has no defects but those named."}, "known_errors": ["Against 87 measured barriers on flat faces, mostly of metals, r²SCAN+rVV10's median error is 26% (0.08 eV), more often too high than too low, which misses our mark of 20%. Between cases that share an adatom or a substrate and differ by over 0.1 eV, it has the right order in 169 of 186 pairs, with a mean error of 47% of the mean difference. The measurements have errors too, and those of different laboratories sometimes differ severalfold. Only 9 of them aren't on metals (Ge(001), Si(001), TiO2(110), graphene), and there the median error is 31% (0.09 eV), or 26% in PBEsol.", "Against 26 measured adsorption energies of metal atoms, nearly all on metals, r²SCAN+rVV10's median error is 26% (0.53 eV; always guessing the measured median gives 15%), and it binds too strongly in 21. That misses our mark of 10%.", "A harder search from other starts, begun on another potential, was made for 19 random cases of this sort (4 slower ones, on the less symmetric faces above all, had not ended, and may do worse). It changed 1 of 18 barriers by over 0.03 eV (+0.12 eV), and 3 more had a value in only one of the searches. Rearranged structures are only met by chance, and it met one over 0.1 eV below the usual search's lowest in 4 of those cases. In one its lowest site was 0.1 eV (3%) lower.", "Thicker or wider slabs of this sort weren't tried with an adatom."], "meanings": "An adsorption energy is from the clean slab and the free atom, and is negative where the atom binds. A barrier for hopping is the highest saddle on the lowest route that was found from the adatom's lowest site to a copy of it, less that site's energy. A structure counts as rearranged, and not as a site, if an atom of the slab has left its place, or if the adatom lies over 2 Å below where it would touch the slab from above (by covalent radii). The capping Cl isn't counted in that height, so a site may lie between the caps or under them. At a site no such Cl has come off the slab.", "doubts": ["Some of these results are doubtful; see the notes after them."], "energies_eV": {"barrier for hopping, in the easiest direction": {"r²SCAN+rVV10": 0.177, "rev-vdW-DF2": 0.238, "PBEsol": 0.31, "HSE06": 0.127}, "adsorption energy": {"r²SCAN+rVV10": -0.96, "rev-vdW-DF2": -0.739, "PBEsol": -1.352, "HSE06+D3(BJ)": -0.636}}, "agreement_between_methods": ["The barrier for hopping spans 0.183 eV among these 4 methods, or 86% of their mean size.", "The adsorption energy spans 0.716 eV among these 4 methods, or 78% of their mean size.", "They agree on the sign of each energy that more than one of them gives."], "rates_per_second": {"about": "At 25, 100, 250 and 400 °C, for crossing one copy of that saddle from the site that its barrier counts from, by transition-state theory with no tunnelling or recrossing. Every method takes r²SCAN+rVV10's prefactors, which treat the adatom alone, on a held slab, as a quantum harmonic oscillator. The prefactors haven't been checked against measurements, and an error of 0.1 eV in a barrier changes a rate 49-fold at 25 °C and 5.6-fold at 400 °C.", "hopping, in the easiest direction": {"prefactor": "8.0e11, 8.0e11, 8.0e11, 8.0e11 (from vibrations of 1.2, 2.6 and 3.2 THz at the site, and 2.8 and 4.4 THz across the saddle)", "note": "The barrier is under 3 kT from 250 °C in HSE06. The motion is then no longer by separate hops, and the rate is only a scale.", "r²SCAN+rVV10": "8.1e8, 3.2e9, 1.6e10, 3.8e10", "rev-vdW-DF2": "7.5e7, 4.9e8, 4.1e9, 1.3e10", "PBEsol": "4.6e6, 5.2e7, 8.3e8, 3.8e9", "HSE06": "5.7e9, 1.5e10, 4.8e10, 9.0e10", "fastest_over_slowest": "1.2e3, 3.0e2, 58, 23"}}, "routes_in_r²SCAN+rVV10": {"barrier for hopping, in the easiest direction": "Routes of this height span the whole plane. On the corrected potential one of them has 3 moves, of 0.6, 0.6 and 2.7 Å, and advances by (1.9, -3.3) Å."}, "sites_and_saddles_in_r²SCAN+rVV10": {"lowest site": {"nearest_neighbours_A": "2 Si at 2.49, 1 Si at 2.63, 2 Cl at 2.68", "height_over_the_clean_slab's_outermost_atom_A": -0.66, "most_displaced_atom_of_the_slab": "Cl, by 0.60 Å", "adatom's_Bader_charge_e": -0.19, "adatom's_Hirshfeld_moment_muB": 0.0, "atoms_around_the_adatom_A": "Au 0.00 0.00 0.00; Si 2.01 0.48 -1.39; Si -2.01 0.48 -1.39; Si 0.00 1.58 -2.10; Cl -2.51 0.59 0.73; Cl 2.51 0.59 0.73; Cl 0.00 -2.89 0.67; Si 0.00 -2.82 -1.43; Si 1.95 -1.73 -2.17; Si -1.95 -1.73 -2.17; Cl 0.00 3.77 0.68; Si 0.00 3.80 -1.39"}, "saddle of the hop": {"energy_over_the_lowest_site_eV": 0.177, "nearest_neighbours_A": "1 Si at 2.25, 1 Si at 2.49", "height_over_the_clean_slab's_outermost_atom_A": -0.49, "most_displaced_atom_of_the_slab": "Cl, by 1.60 Å, with its neighbours 1 Si at 2.10 Å", "adatom's_Hirshfeld_moment_muB": 0.21, "cell's_moment_muB": 1.0, "highest_filled_and_lowest_empty_level_at_the_sampled_k_points_from_the_vacuum_eV": {"r²SCAN+rVV10": [-5.11, -4.54], "HSE06+D3(BJ)": [-5.26, -4.4]}, "adatom's_rough_share_of_the_motion_along_the_path": 0.91, "atoms_around_the_adatom_A": "Au 0.00 0.00 0.00; Si 1.71 -0.99 -1.07; Si -0.63 0.36 -2.38; Cl -0.69 2.59 0.46; Cl -2.59 -0.70 0.46; Si -0.65 2.59 -1.67; Si -2.57 -0.73 -1.67; Cl 2.68 -1.55 0.71; Si 3.25 0.32 -2.26; Si 1.34 -2.98 -2.26; Cl 3.19 2.54 0.52; Cl -0.61 -4.04 0.52"}, "other site 1": {"energy_over_the_lowest_site_eV": 0.028, "nearest_neighbours_A": "1 Si at 2.60, 2 Si at 2.63, 3 Cl at 2.77, 1 Si at 3.03, 1 Si at 3.04, 1 Si at 3.08", "height_over_the_clean_slab's_outermost_atom_A": -0.72, "most_displaced_atom_of_the_slab": "Cl, by 0.47 Å", "adatom's_Bader_charge_e": -0.1, "adatom's_Hirshfeld_moment_muB": 0.13, "cell's_moment_muB": 0.5, "atoms_around_the_adatom_A": "Au 0.00 0.00 0.00; Si 1.94 1.11 -1.33; Si -1.97 1.10 -1.34; Si -0.03 -2.27 -1.34; Cl 2.31 1.32 0.76; Cl -2.32 1.30 0.76; Cl -0.03 -2.66 0.76; Si -0.02 2.21 -2.08; Si 1.91 -1.13 -2.08; Si -1.96 -1.14 -2.08"}, "other site 2": {"energy_over_the_lowest_site_eV": 0.169, "nearest_neighbours_A": "2 Cl at 2.30", "height_over_the_clean_slab's_outermost_atom_A": 0.21, "most_displaced_atom_of_the_slab": "Cl, by 0.37 Å", "adatom's_Hirshfeld_moment_muB": 0.0, "cell's_moment_muB": 0.5, "atoms_around_the_adatom_A": "Au 0.00 0.00 0.00; Cl -1.21 1.94 -0.21; Cl 1.08 -2.02 -0.21; Si 0.91 -1.76 -2.42; Si -1.07 1.67 -2.43; Si -1.04 -0.60 -3.02; Cl 2.82 1.63 -0.22; Cl -2.96 -1.71 -0.22; Si 2.80 1.61 -2.31; Si -2.97 -1.71 -2.30"}}, "in_the_other_searches": {"rev-vdW-DF2": {"lowest site": {"nearest_neighbours_A": "2 Si at 2.53, 2 Cl at 2.69, 1 Si at 2.72", "size_of_the_adatom's_moment_muB": 0.0}, "saddle of the easiest hop": {"nearest_neighbours_A": "1 Si at 2.28, 1 Si at 2.52", "size_of_the_adatom's_moment_muB": 0.19}}}, "clean_surface": {"band_edges_on_a_Γ_centred_3x3_mesh_from_the_vacuum_eV": {"r²SCAN+rVV10": [-5.93, -4.74], "HSE06+D3(BJ)": [-6.26, -4.64]}, "the_same_at_the_k_points_of_the_adatom's_runs,_which_can_miss_the_edges": {"r²SCAN+rVV10": [-5.93, -4.74], "HSE06+D3(BJ)": [-6.26, -4.64]}}, "free_atom": {"moment_muB": {"r²SCAN+rVV10": 1.0, "rev-vdW-DF2": 1.0, "PBEsol": 1.0, "HSE06+D3(BJ)": 1.0}}, "notes_on_the_results": {"doubts": ["The search met a structure in which the atom has gone beneath the surface, or displaced or reacted with its atoms, and which is 0.82 eV lower in rev-vdW-DF2. So any barriers are those of a metastable adatom, and the barrier to that structure, which wasn't calculated, may be lower.", "In r²SCAN+rVV10 the lowest site, other site 1 and other site 2 have partly filled or nearly touching levels, so the energy and moment there may depend on the cell and the k-mesh, and no polaron was sought.", "In HSE06+D3(BJ) the lowest site has partly filled or nearly touching levels, so the energy and moment there may depend on the cell and the k-mesh, and no polaron was sought."]}, "run_times": ["r²SCAN+rVV10 relaxation of a clean slab (72 atoms): 63 s on 16 vCPUs (AMD EPYC).", "search for sites and paths on the learned potential PET-MAD-S v1.6.0 (73 atoms): 120 s on 8 vCPUs (Intel Xeon).", "r²SCAN+rVV10 single points that steer the search in the DFT code, 6 runs (73 atoms): 27 to 94 s each on 16 vCPUs (AMD EPYC, Intel Xeon).", "search for sites and paths on the learned potential PET-OMat-S v1.0.0, corrected to the DFT points so far, 9 runs (73 atoms): 137 to 641 s each on 8 vCPUs (AMD EPYC, Intel Xeon).", "r²SCAN+rVV10 points that settle a minimum, and its search for lower states, in the DFT code, 5 runs (73 atoms): 143 to 557 s each on 16 vCPUs (AMD EPYC, Intel Xeon).", "r²SCAN+rVV10 points that settle a saddle, and its search for lower states, in the DFT code, 7 runs (73 atoms): 196 to 904 s each on 16 vCPUs (AMD EPYC, Intel Xeon).", "search for sites between the caps, on the learned potential PET-MAD-S v1.6.0 (73 atoms): 37 s on 16 vCPUs (AMD EPYC).", "search for sites between the caps, on the learned potential PET-OMat-S v1.0.0 (73 atoms): 26 s on 16 vCPUs (AMD EPYC).", "r²SCAN+rVV10 single point of a clean slab, with the search for lower states, in the DFT code (72 atoms): 93 s on 16 vCPUs (AMD EPYC).", "r²SCAN+rVV10 states of a free atom in the DFT code (1 atoms): 33 s on 8 vCPUs (AMD EPYC).", "r²SCAN+rVV10 single point of a clean slab, for its band edges, in the DFT code (72 atoms): 9 s on one H200.", "r²SCAN+rVV10 single points for the adatom's vibrations in the DFT code, 2 runs (73 atoms): 74 to 241 s each on 16 vCPUs (Intel Xeon).", "rev-vdW-DF2 relaxation of a clean slab, 2 runs (72 atoms): 29 to 135 s each on 16 vCPUs (AMD EPYC).", "rev-vdW-DF2 single point of a clean slab, with the search for lower states, in the DFT code (72 atoms): 70 s on 16 vCPUs (AMD EPYC).", "rev-vdW-DF2 states of a free atom in the DFT code (1 atoms): 26 s on 8 vCPUs (AMD EPYC).", "rev-vdW-DF2 points that settle a minimum, and its search for lower states, in the DFT code, 5 runs (73 atoms): 100 to 258 s each on 16 vCPUs (AMD EPYC, Intel Xeon).", "rev-vdW-DF2 points that settle a saddle, and its search for lower states, in the DFT code, 4 runs (73 atoms): 111 to 360 s each on 16 vCPUs (AMD EPYC, Intel Xeon).", "rev-vdW-DF2 single points that steer the search in the DFT code, 7 runs (73 atoms): 50 to 75 s each on 16 vCPUs (AMD EPYC, Intel Xeon).", "PBEsol relaxation of a clean slab, 2 runs (72 atoms): 15 to 85 s each on 16 vCPUs (AMD EPYC).", "PBEsol single point of a clean slab, with the search for lower states, in the DFT code (72 atoms): 77 s on 16 vCPUs (AMD EPYC).", "PBEsol states of a free atom in the DFT code (1 atoms): 11 s on 8 vCPUs (AMD EPYC).", "PBEsol points that settle a minimum, and its search for lower states, in the DFT code, 3 runs (73 atoms): 99 to 172 s each on 16 vCPUs (AMD EPYC).", "PBEsol points that settle a saddle, and its search for lower states, in the DFT code, 3 runs (73 atoms): 132 to 219 s each on 16 vCPUs (AMD EPYC, Intel Xeon).", "HSE06+D3(BJ) single point of a clean slab, with the search for lower states, in the DFT code (72 atoms): 25 s on one H200.", "HSE06+D3(BJ) states of a free atom in the DFT code (1 atoms): 36 s on 8 vCPUs (AMD EPYC).", "HSE06+D3(BJ) single point of a clean slab, for its band edges, in the DFT code (72 atoms): 11 s on one H200.", "HSE06+D3(BJ) single points, with the search for lower states, in the DFT code (73 atoms): 61 s on one H100."]}